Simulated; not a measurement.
{"formula": "ZrCo2", "space_group": "Fd-3m", "property": "orbital make-up of the electronic states", "method": {"name": "r²SCAN, with Löwdin's projections of the states", "program": "our DFT code", "known_error": "In our tests on 61 crystals, our DFT code and VASP agreed within 0.05 eV on a centre and 1 point on a share nine times in ten, but another choice of orbitals often changes a share by 10 to 60% of itself, and typically moves a centre by 0.1 eV, or by 0.3 for an early metal's d and 0.7 for a metal's p."}, "notes": ["Our DFT code projects the states on free atoms' orbitals, made orthogonal by Löwdin's method, and our own script averages over energy, so counts and shares are approximate.", "A shell's centre is the mean energy of the middle 80% of its filled states, over all its element's atoms, and its marks are the means around their 10% and 90% points. Its count includes its share of the bonds, so a formally empty shell has one too.", "Energies are from the Fermi level, and states are counted down to −12 eV, or −17 for Zr 4d. A shell may have gaps between its marks, so its centre is a mean and needn't be a level. Weight in a distant band can pull a mark far out, and the centre too.", "Densities of states are of both spins, and are converged to about 5%, except beside narrow peaks and in dips. Those at the Fermi level are averaged over about 0.1 eV, so beside a steep edge they take in its tail.", "The rest of the states lies in shells that aren't named, such as most elements' outer s, or in no orbital, as between the atoms. Most metals' empty p shells aren't projected on, so their neighbours' counts and shares take in part of that weight.", "The remaining notes are on the crystal's structure and ground state.", "r²SCAN puts the magnetic metals Cr, Fe and Co too low in energy beside many of their compounds, so one that has been made can seem unstable, most of all where that element is among its competing phases.", "r²SCAN can give a metal moments that are too large, or that the real one lacks, and can choose the wrong order."], "values": {"filled_shells": {"Zr 4d": {"electrons_per_atom": 3.2, "centre_eV": -2.64, "lower_mark_eV": -4.8, "upper_mark_eV": -0.6}, "Co 3d": {"electrons_per_atom": 7.8, "centre_eV": -2.52, "lower_mark_eV": -4.1, "upper_mark_eV": -0.8}}, "states_at_the_fermi_level_per_eV_per_atom": 0.63, "mean_states_per_eV_per_atom_in_ranges_from_the_fermi_level": {"−1.5 to 0 eV": 0.92, "−0.3 to 0 eV": 0.7, "0 to 0.3 eV": 0.66, "0 to 1.5 eV": 1.27}, "shares_at_the_fermi_level_percent": {"Co 3d": 45, "Zr 4d": 37, "the rest": 18}, "states_at_the_fermi_level_per_eV_per_atom_of_its_element": {"Zr 4d": 0.7, "Co 3d": 0.42}}, "structure": {"origin_choice": 2, "cell": {"a": 6.946}, "sites": [["Zr", "8a", 0.125, 0.125, 0.125], ["Co", "16d", 0.5, 0.5, 0.5]], "relaxed_in": "r²SCAN", "starting_structure": "a measured one from the Crystallography Open Database"}, "ground_state": {"method": "r²SCAN", "program": "our DFT code", "energy_above_hull_meV_per_atom": 34, "magnetic_order": "ferromagnetic"}, "notes_on_the_results": {"notes": ["Within 1.5 eV of the Fermi level the density of states, per eV and atom and averaged over about 0.1 eV, is highest (1.93) at +0.70 eV. It stays above half of that from +0.28 to +1.23 eV. Within 1.5 eV of the Fermi level it is lowest (0.61) at −0.05 eV."]}, "run_times": {"this_property": ["Our DFT code, r²SCAN single point with density of states (6 atoms, 9×9×9 k-mesh, 16×16×16 k-mesh for the density of states, spin-polarised): 42 s on 4 vCPUs (AMD EPYC)."]}}